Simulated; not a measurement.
{"formula": "V2SiO5", "space_group": "Fddd", "property": "dielectric response", "method": {"name": "PBEsol+U (U = 2.4 eV on V) perturbation theory, at 0 K, in its magnetic order", "program": "dft", "known_error": "In our tests of PBEsol on magnetic insulators, nearly all with a U, the electronic permittivity was typically 17% above the measured one (17 crystals, whose mean errors ran from 5 to 40%), and the static one typically 15% off, mostly too high, and at worst by about 43% (19, many measured at room temperature)."}, "notes": ["The indices and the reflectance, at normal incidence, hold well below the gap and above the vibrations, and the polarisability is by Clausius and Mossotti's relation. A single permittivity is a mean over directions, and the single index and the reflectance follow from the mean electronic permittivity. The principal indices are listed lowest first, and the birefringence is their spread.", "Tensors have x along a and y in the plane of a and b, and a Born tensor is that of the atom at its site's listed position, with a row for each direction of the field. An element's sites are numbered in the structure's order.", "The listed frequencies are harmonic, at Γ and transverse, with each degenerate set given once. Stability away from Γ wasn't calculated.", "The remaining notes are on the crystal's structure and ground state.", "In our tests on oxides, the gap in r²SCAN with a U missed measured ones by 0.5 eV on average, and was about as often too wide as too narrow.", "r²SCAN+U can choose the wrong magnetic order, or give one to a crystal that really has none.", "With a U, an order of the d orbitals can distort a crystal far more than it really does."], "caution": "Some of these results are doubtful; see the notes after them.", "structure": {"origin_choice": 2, "cell": {"a": 7.503, "b": 7.689, "c": 12.448}, "sites": [["V", "16c", 0, 0, 0], ["Si", "8b", 0.125, 0.125, 0.625], ["O", "8a", 0.125, 0.125, 0.125], ["O", "32h", 0.003, 0.0004, 0.3042]], "relaxed_in": "r²SCAN+U (U = 1 eV on V)", "starting_structure": "a calculated one from the Alexandria database"}, "values": {"static_permittivity": 9.7, "electronic_permittivity": 4.64, "ionic_permittivity": 5.06, "refractive_index": 2.15, "principal_refractive_indices": [2.107, 2.136, 2.22], "birefringence": 0.113, "reflectance_below_the_gap": 0.134, "electronic_polarisability_Å3_per_formula_unit": 11.7, "static_permittivity_tensor": [[10.7, 0, 0], [0, 8.68, 0], [0, 0, 9.73]], "electronic_permittivity_tensor": [[4.93, 0, 0], [0, 4.56, 0], [0, 0, 4.44]], "born_charges_e": [{"site": "V", "mean": 3.4, "tensor": [[3.83, 0.72, -0.12], [0.66, 3.27, 0.27], [0.04, 0.41, 3.1]]}, {"site": "Si", "mean": 3.95, "tensor": [[4.3, 0, 0], [0, 3.96, 0], [0, 0, 3.59]]}, {"site": "O1", "mean": -2.21, "tensor": [[-1.68, 0, 0], [0, -1.65, 0], [0, 0, -3.31]]}, {"site": "O2", "mean": -2.13, "tensor": [[-2.57, -0.36, 0.72], [-0.37, -2.21, 0.63], [0.76, 0.63, -1.62]]}], "infrared_active_frequencies_cm-1": [114, 120, 206, 212, 224, 257, 267, 271, 335, 379, 383, 392, 451, 464, 521, 543, 573, 599, 901, 909, 910], "permittivity_that_each_adds": [0.11, 0.04, 0.0, 0.09, 0.0, 0.02, 0.57, 0.02, 0.28, 0.09, 0.01, 0.05, 1.28, 0.82, 0.02, 0.63, 0.07, 0.09, 0.22, 0.36, 0.3], "other_optical_frequencies_cm-1": [116, 135, 212, 263, 285, 291, 313, 324, 325, 374, 377, 391, 425, 431, 496, 497, 558, 574, 575, 899, 905, 942, 954, 973], "highest_polar_longitudinal_frequency_cm-1": 1027}, "ground_state": {"method": "r²SCAN+U", "program": "dft", "energy_above_hull_meV_per_atom": 0, "magnetic_order": "antiferromagnetic"}, "notes_on_the_results": {"notes": ["Perturbation theory here doesn't take r²SCAN+U with spin, so the crystal was relaxed again in PBEsol+U, with a U of 2.4 eV on V. These results are for that crystal, and the structure that is given is the one from which it began. The new cell is 0.2% smaller, and its gap on the k-mesh is 1.44 eV.", "Of the 5.06 that the ions add to the mean permittivity, 1.28 comes from the vibration at 451 cm⁻¹ (kinetic energy 50% O and 46% V), 0.82 from that at 464 cm⁻¹ (57% O and 41% V) and 0.63 from that at 543 cm⁻¹ (91% O). The lowest vibration that adds 0.1 or more is at 114 cm⁻¹ (68% O and 31% V), and adds 0.11. The polar vibrations' mean frequency, weighted by what each adds and taken over inverse squares, is 358 cm⁻¹.", "The lowest optical vibration's kinetic energy is 68% O and 31% V, and the highest one's 74% O and 26% Si.", "With so narrow a gap the electronic permittivity can be far off.", "The structure's symmetry forbids piezoelectricity.", "The remaining notes are on the crystal's structure and ground state.", "The crystal's relaxation began in space group I4_1/amd with 16 atoms in the primitive cell, and didn't keep that symmetry."]}, "run_times": {"this_property": ["PBEsol+U single point, 4 runs (16 atoms, spin-polarised): from 11 s (32 k-points, light settings) to 30 s (75 k-points) on 4 vCPUs (Intel Xeon), summing to 76 s.", "PBEsol+U single point (16 atoms, 200 k-points, spin-polarised): 7 s on 16 vCPUs (AMD EPYC).", "PBEsol+U search for the lowest filling of the orbitals, 2 runs (16 atoms, 16 k-points, spin-polarised, light settings): 10 to 48 s each on 4 vCPUs (Intel Xeon).", "PBEsol+U relaxation (16 atoms, 75 k-points, spin-polarised, 7 steps): 51 s on 16 vCPUs (AMD EPYC).", "PBEsol+U single point with band energies, 2 runs (16 atoms, 200 k-points, spin-polarised): 19 s (bands at 10 k-points) and 33 s (bands at 92 k-points) on 16 vCPUs.", "PBEsol+U DFPT Γ-point phonons, permittivity and Born charges with their ground state (16 atoms, 128 k-points, 128-point k-mesh for the field's response in a reduced basis, spin-polarised): 6.6 min on 16 vCPUs (AMD EPYC).", "Together these used 2.4 vCPU-hours."]}}